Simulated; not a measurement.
{"film": "Rh", "face": "Rh(111)", "precursor": "Rh(cod)Cp", "co_reactants": ["H2"], "abbreviations": {"cod": "1,5-cyclooctadiene, C8H12", "CpH": "cyclopentadiene, C5H6", "Cp": "cyclopentadienyl, C5H5"}, "about": "A calculated cycle of thermal atomic layer deposition (ALD), in growth on one face of the film itself, so it says nothing of nucleation on another material. Its values are calculated, and use a measurement only where they say so. The precursor and the process may never have been tried, and volatility wasn't calculated. * marks an adsorbed species, (g) a gas and (s) a solid. Formulas show which atoms are joined, and no multiple bonds.", "caveat": "In rev-vdW-DF2's tests of this slab with Cl, CO and an adatom, a finer k-mesh than the energies' moved an energy of adsorption by up to 0.01 eV (0.6%), a wider cell (where the site was the same) by 0.04 eV (2.1%), and more held layers by 0.06 eV (3.0%), where the percentages are of those energies' mean size. The clean slab has no moment in rev-vdW-DF2, but r²SCAN+rVV10 has a magnetic state that is 3 meV an atom lower, which isn't used.", "series": ["Thermal ALD on Rh(111) with H2, in which the metal's precursor changes", "Thermal ALD on Rh(111) from Rh(cod)Cp, in which the co-reactant changes", "Thermal ALD from Rh(cod)Cp and H2, in which the film or its face changes"], "conditions": "Rh(cod)Cp at 10 Pa for 2 s, then H2 at 100 Pa for 10 s, each followed by 5 s in vacuum.", "method": {"slab": "The slab was cut from the crystal at rev-vdW-DF2's lattice (a = 3.811 Å), and is 6.6 Å thick, with its lowest 50% of atoms held.", "dft": "Plane-wave PAW DFT in our DFT code. Each adsorbed fragment and each step was calculated alone on a slab about 11 to 14 Å wide. Learned potentials proposed poses and paths, and rev-vdW-DF2 gave the structures and the adsorbates' harmonic vibrations. r²SCAN+rVV10, optB88-vdW and RPBE are single points on those. optB88-vdW is close kin to rev-vdW-DF2, so their agreement shows little. RPBE has no dispersion, and can leave a molecule unbound on those structures, which acts as a false barrier to its landing, so its kinetics means little for bulky precursors.", "network": "The steps were listed by rule: the loss of each ligand, the scissions of small fragments, chosen transfers of H and of ligands, and the ways to volatile products. A step outside that list may be faster. A metal complex or silane that any of our cycles doses is taken only in the pose in which it lands, even where a step makes it on the face. Some have a form that is lower by 0.2 to about 2 eV, so such a step can be far too slow. A larger ligand breaks down only by the one or two routes that a rough search with the learned potential PET-MAD found easiest, and takes H in one order. That choice matters: for one Ru precursor, adding other cycles' carbon fragments cut the growth 7 to 600 times, and the precursor's own deposition thousands of times.", "rates": "Harmonic transition-state theory, on the adsorbates' own modes less a saddle's lowest, with those under 50 cm⁻¹ raised to that, and ideal gases with their full entropy. There's no tunnelling, and equivalent paths count once. Diffusion and a molecule's landing in its adsorbed state are assumed to have no barrier. An atom joins or leaves a solid, with no barrier, as a bare adatom. On a flat face a lone one usually lies well above the solid, so the last ligand may leave more easily at a real step or island. A metal atom can also do so with one of the face's O, as at a kink, and in a further run with one halogen. Either can give etching, which may or may not be real. Where DFT's layers of a compound film's own elements, or of Al or Zn, gather into islands, atoms also pass straight between those and the solids, which can speed etching as well as growth, though a step's values are a lone adatom's. Other atoms first have to leave theirs.", "simulation": "Our own mean-field rate equations, with 15 sites a nm² and nothing fitted to measurements, ran from the clean face for up to 100 cycles. Residues can go on building up for thousands, so even a growth that isn't marked as still changing may later fall, or stop. By-products never return, one with a metal, Si or B but no C or H leaves no faster than its vapour pressure in that functional allows (where it isn't also a reactant, and the calculated solids and 100 Pa of O2 can make it up; RPBE's is often many powers of ten above the others', and can give false etching), and the face keeps its structure. In a cycle, residues stay on top and block the face, and a solid that their chemical potentials favour is only noted. The precursor was also run by itself, on the steps that all its cycles on this face share, and once more with its metal's carbides, nitrides, oxides and phosphides free to grow and one atomic layer of the film within reach. Any carbon of its own can also become graphite, with no barrier, in a third such run, and in no other. In those three its own O, and its N except on a nitride, are crowded as its other fragments are. No other solid has a surface of its own, so the model can miss the growth of an oxide that ends a real window. The cycles ended sooner only where they repeated exactly, or were very slow to integrate. Any others are marked as still changing if their deposit varied by over 5% plus 0.005 atoms a nm² in the last 30, unless they swing. A swing's mean can depend on the time steps. Bare foreign adatoms that are under 1e-20 a site name no solid, unless the face also holds islands of them, or bare carbon chains.", "crowding": "A fragment's binding weakens as in DFT's layers of it, or of one with the same two or more atoms other than H, and steeply beyond the densest, which a small cell can make too sharp for a large ligand. Any other, and NH3, is raised by the layer's spreading pressure times its van der Waals footprint, and if it's volatile by at most its binding. Any attraction in DFT's layers is left out, unless single atoms gather into islands. A gas with a calculated vapour pressure counts as volatile above 1e-4 Pa, a sharp switch that can itself start or stop the growth. Only this cycle's own layers lend their curves, so another cycle on this face may crowd the same fragment differently. A molecule that may lie on top of the layer takes almost no room, so one that evaporates slowly can pile up past a layer. A metal complex's saddle is raised as its reactants are, and any other by the mean of its two sides. There are no hydrogen bonds between unlike species, so NH3 and H2O are hindered too much. In 5678 of our rev-vdW-DF2 calculations of a fragment or a saddle in a layer of another, made after this rule was chosen, the mean rise was 0.52 eV, and 0.80 eV by this rule, whose mean error was 0.50 eV (77% of the rises' mean size). 40% of those layers were of O, CO, Cl or F, and 75% on pure metals. A full layer can jam, since a step's products need their whole size in it, which can give a false lack of growth. Growth can be very sensitive to those sizes: making one residue 7% smaller cut one cycle's a hundredfold, and giving fragments that differ only in H their own sizes, in place of one, moved some onsets by over 200 K, in several functionals alike. The model also assumes that H crowds only H, that bare metal atoms crowd only each other, that a co-reactant's own O, N, halogen, Si, B, Al or Zn species crowd only each other (but for O beside a halide or oxide precursor), and that all the rest crowd each other. In DFT's layers those groups do crowd each other. The assumption stands in for a real layer's defects and for reactions on top of it, so the groups' amounts can add up to more than a real face holds. One further run has a single group. Where a layer was calculated in two cells, and its lone fragment binds more strongly in the wider one than in the narrower, that gain counts as part of the crowding here, also for the fragments that take its curve, and so isn't in the printed steps."}, "checks_against_measurements": ["This model missed our pass mark against published processes (70% of each outcome right, and temperatures within 50 K, better than guessing their median and 75% in order). So did an earlier version, whose cases guided its changes. It ran at its own doses, on flat faces, and is fitted to no case, but wasn't built blind to any. Growth counted, self-limited or not, at any temperature that the paper tried, unless one foreign solid stayed favoured. The figures are rev-vdW-DF2's. Its new cases are too few for a pass. Of 6 processes that grew the metal, it grew it in 3, but all of those are just old cases with one more dose. In 6 that grew an oxide or a nitride, it grew no metal, but nothing else either. For 7 precursors, its temperatures of decomposition were a mean 219 K from the published ones (42% of the absolute temperature; +162 K with its sign), or 120 K (23%; +40 K) if their carbon can become graphite, against 85 K for guessing their median. Many of the published ones are only upper bounds, and one is disputed. On the old cases, which are no test of the changes, it grew the metal in 19 of the 24 that did (RPBE in 4, and rev-vdW-DF2 in 2 if every adsorbate crowds every other), and wrongly in 3 of the 11 that didn't. It was off by 78 K (16%; +58 K) in 18 lowest reported temperatures of growth, against 47 K for guessing, and by 267 K (50%; +255 K) in 8 of decomposition, or 126 K (24%; +37 K) with graphite, against 86 K. Temperatures outside 50 to 650 °C count as those ends, and without graphite 9 of the 15 precursors didn't decompose below 650 °C. Most of the processes that grew the metal burn the ligands of Ru, Rh or Ir, and none confirms the model's growth from a chloride, or of a silicide or an aluminide.", "Against the tabulated enthalpies of 26 whole reactions of 12 precursors (halides, carbonyls and RuO₄), for each molecule of precursor, the mean absolute error was 1.57 eV (47% of the mean size) in rev-vdW-DF2, 1.59 (47%) in r²SCAN+rVV10, 1.94 (57%) in optB88-vdW and 1.76 (52%) in RPBE. Every one was too far uphill in every method, so the methods' spread doesn't show this error. VASP repeated three of them in all but RPBE, and was a further 0.05 to 0.36 eV uphill (2% to 13% of the error). In rev-vdW-DF2, 93 differences between them of over 0.3 eV (5.1 on average) were 15% off, and 95% had the right sign. So rev-vdW-DF2 missed our pass mark (0.5 eV and 15%). For 3 that burn two precursors' ligands, the mean absolute error was 5.53 eV (8.9% of the mean size) in rev-vdW-DF2, 4.46 (7.1%) in r²SCAN+rVV10, 5.67 (9.1%) in optB88-vdW and 4.88 (7.8%) in RPBE. So rev-vdW-DF2 missed our pass mark (the same).", "Against 15 barriers of small molecules on Ru, Rh, Ir and NiAl, derived from measurements (three are those of functionals that match molecular beams, one of them RPBE), the mean absolute error was 0.41 eV (46% of the mean size) in rev-vdW-DF2, 0.50 (55%) in r²SCAN+rVV10, 0.35 (39%) in optB88-vdW and 0.16 (18%) in RPBE. On average rev-vdW-DF2 put the 7 from the gas 0.56 eV (77%) too low, the 5 splittings on the surface 0.29 eV (31%) too low and the 3 recombinations 0.28 eV (22%) too high. In rev-vdW-DF2, 29 differences between them of over 0.2 eV (0.87 on average) were 58% off, and 86% had the right sign. So rev-vdW-DF2 missed our pass mark (0.2 eV and 25%, with differences under 50% off and 85% right in sign). RPBE met it. Trends between faces are barely tested. No measured case had a halogen, a precursor or a large ligand, or was on Mo or a silicide.", "Against 9 binding energies of H, O and small molecules on Ru, Rh and Ir, derived from measurements, the mean absolute error was 0.33 eV (29% of the mean size) in rev-vdW-DF2, 0.49 (43%) in r²SCAN+rVV10, 0.33 (29%) in optB88-vdW and 0.29 (25%) in RPBE. In rev-vdW-DF2, all of them were too strong. RPBE's error is mostly that of NH₃ and two alkanes, which it binds too weakly or not at all. In rev-vdW-DF2, 7 differences between them of over 0.2 eV (0.61 on average) were 25% off, and 100% had the right sign. So rev-vdW-DF2 missed our pass mark (0.2 eV and 25%, with differences under 50% off and 85% right in sign). Trends between faces are barely tested. No measured case had a halogen, a precursor or a large ligand, or was on Mo or a compound."], "this_network": {"fragments": 64, "steps": {"with a saddle": 81, "with an estimated top": 3}, "layers": 9}, "how_steps_are_given": "Each functional's list is the reaction energy and the barrier (electronic, in eV), and log10 of the rate constant per second at 200, 300 and 400 °C. All are for the bare face, and count from reactants that lie apart, so crowding changes them. A rate is the constant times each reactant's coverage, and a landing's is for one site at its dose's pressure. The bonds and the prefactor are rev-vdW-DF2's, and the prefactor goes with the electronic barrier at 300 °C. The lists of fastest steps rank only scissions, chosen transfers and desorption, and not additions or most other reverse steps, which may be faster.", "cycle": {"simulation": "rev-vdW-DF2's at 350 °C", "outcome": "self-limited growth", "its last cycle's balance for each Rh atom, to two figures, without traces but with side reactions, which an endless supply of gas can make huge": "Rh(cod)Cp(g) + 17 H2(g) → Rh(s) + 0.27 C2H4(g) + 12 CH4(g)", "route": "One closed route along that cycle's net flows, for one unit of Rh. Others run beside it, so its net reaction needn't be the balance.", "net": {"reaction": "Rh(cod)Cp(g) + 35/2 H2(g) → Rh(s) + 13 CH4(g)", "electronic energy, and free energy at 200, 300 and 400 °C with each gas at 1 bar, in eV": {"rev-vdW-DF2": [-13.93, -9.24, -8.79, -8.28], "r²SCAN+rVV10": [-15.61, -10.92, -10.47, -9.96], "optB88-vdW": [-13.93, -9.23, -8.78, -8.27], "RPBE": [-15.84, -11.15, -10.7, -10.18]}, "agreement": "The functionals agree on the sign at 300 °C, where they differ by up to 1.92 eV, or 20% of its mean size.", "by_other_methods": {"about": "Enthalpy at 298 K, partly from measurement. The gases and the solid's free atoms are in each method, in Gaussians, with rev-vdW-DF2's vibrations. The atoms condense by their elements' measured enthalpies of sublimation (CRC Handbook, 2000), and a compound forms from its elements in rev-vdW-DF2. It has no spin–orbit coupling, whose lowering of a heavy atom would put deposition further downhill. No rate or simulation uses it. Against the tabulated enthalpies of 12 reductions of gaseous halides and oxides by H₂, the mean absolute error was 0.46 eV (20% of the mean size) in ωB97M-V, 0.55 (23%) in ωB97M(2) and 0.35 (15%) in CCSD(T). So ωB97M-V missed our pass mark (0.5 eV and 15%). On the 26 reactions by which the slabs' methods were checked, the mean absolute error was 0.72 eV (21% of the mean size) in ωB97M-V, 0.85 (25%) in ωB97M(2) and 0.32 (9.4%) in CCSD(T). On the 3 that burn ligands, the mean absolute error was 1.68 eV (2.7% of the mean size) in ωB97M-V, 1.68 (2.7%) in ωB97M(2) and 0.32 (2.1%) in CCSD(T) (on the 1 that gave a value). No scored case had Rh or Ir.", "enthalpy_at_25_°C_eV": {"CCSD(T)": -12.31, "ωB97M-V": -13.26, "ωB97M(2)": -12.5}}}, "doses": [{"dose": "Rh(cod)Cp", "sum": "Rh(cod)Cp(g) → Rh(s) + CCHCHCHC* + 2 CCHCHC* + 5 H2(g)", "steps": [{"step": "Rh(cod)Cp(g) → Rh(cod)(Cp)*", "rev-vdW-DF2": [-1.54, 0.0, 3.7, 3.6, 3.6], "r²SCAN+rVV10": [-1.93, 0.0, 3.7, 3.6, 3.6], "optB88-vdW": [-1.51, 0.0, 3.7, 3.6, 3.6], "RPBE": [0.18, 0.18, -3.3, -2.9, -2.5]}, {"step": "Rh(cod)(Cp)* → Rh(cyclo[CCHCHCHCH])(cod)* + H*", "rev-vdW-DF2": [-1.94, 0.51, 8.7, 9.4, 10.0], "r²SCAN+rVV10": [-2.09, 0.53, 8.5, 9.3, 9.8], "optB88-vdW": [-1.91, 0.46, 9.2, 9.8, 10.3], "RPBE": [-1.05, 0.65, 7.2, 8.2, 8.9], "bonds_at_the_saddle": "C–H 1.43 Å", "log10_prefactor": 13.9}, {"step": "Rh(cyclo[CCHCHCHCH])(cod)* → Rh(cod)* + cyclo[CCHCHCHCH]*", "rev-vdW-DF2": [0.57, 0.72, 5.7, 7.0, 7.9], "r²SCAN+rVV10": [0.56, 0.74, 5.5, 6.8, 7.8], "optB88-vdW": [0.55, 0.67, 6.2, 7.4, 8.3], "RPBE": [0.36, 0.54, 7.6, 8.6, 9.2], "bonds_at_the_saddle": "Rh–C 3.29 Å", "log10_prefactor": 13.3}, {"step": "Rh(cod)* → Rh(cyclo[CH2CH2CHCHCH2CHCHCH])* + H*", "rev-vdW-DF2": [0.12, 0.98, 3.3, 4.9, 6.0], "r²SCAN+rVV10": [0.09, 0.9, 4.1, 5.5, 6.6], "optB88-vdW": [0.18, 1.06, 2.4, 4.2, 5.4], "RPBE": [0.2, 1.36, -0.8, 1.5, 3.2], "bonds_at_the_saddle": "C–H 1.18 Å", "log10_prefactor": 13.5}, {"step": "Rh(cyclo[CH2CH2CHCHCH2CHCHCH])* → Rh* + cyclo[CH2CH2CHCHCH2CHCHCH]*", "note": "Its top is the highest of several saddles.", "rev-vdW-DF2": [0.19, 1.14, 1.4, 3.3, 4.5], "r²SCAN+rVV10": [-0.02, 1.01, 2.8, 4.4, 5.5], "optB88-vdW": [0.3, 1.21, 0.6, 2.6, 4.0], "RPBE": [1.02, 1.96, -7.3, -4.0, -1.6], "bonds_at_the_saddle": "Rh–C 2.02 Å", "log10_prefactor": 13.3}, {"step": "cyclo[CH2CH2CHCHCH2CHCHCH]* → cyclo[CH2CHCHCHCH2CHCHCH]* + H*", "rev-vdW-DF2": [-0.43, 0.4, 9.9, 10.5, 10.9], "r²SCAN+rVV10": [-0.5, 0.38, 10.1, 10.6, 11.0], "optB88-vdW": [-0.34, 0.5, 8.9, 9.6, 10.2], "RPBE": [-0.25, 0.55, 8.4, 9.2, 9.8], "bonds_at_the_saddle": "C–H 1.48 Å", "log10_prefactor": 14.0}, {"step": "cyclo[CH2CHCHCHCH2CHCHCH]* → cyclo[CCHCH2CHCHCHCH2CH]* + H*", "rev-vdW-DF2": [0.06, 0.55, 8.6, 9.4, 10.0], "r²SCAN+rVV10": [0.03, 0.55, 8.5, 9.3, 9.9], "optB88-vdW": [0.13, 0.62, 7.8, 8.7, 9.4], "RPBE": [0.11, 0.61, 7.9, 8.8, 9.5], "bonds_at_the_saddle": "C–H 1.62 Å", "log10_prefactor": 14.2}, {"step": "cyclo[CCHCH2CHCHCHCH2CH]* → cyclo[CCCH2CHCHCHCH2CH]* + H*", "rev-vdW-DF2": [-0.12, 0.45, 9.4, 10.1, 10.5], "r²SCAN+rVV10": [-0.14, 0.46, 9.3, 10.0, 10.4], "optB88-vdW": [-0.06, 0.51, 8.8, 9.5, 10.1], "RPBE": [-0.08, 0.5, 8.9, 9.6, 10.1], "bonds_at_the_saddle": "C–H 1.57 Å", "log10_prefactor": 14.0}, {"step": "cyclo[CCCH2CHCHCHCH2CH]* → cyclo[CCCH2CHCHCCH2CH]* + H*", "rev-vdW-DF2": [-0.08, 0.58, 8.2, 9.0, 9.6], "r²SCAN+rVV10": [-0.11, 0.59, 8.0, 8.9, 9.5], "optB88-vdW": [0.08, 0.73, 6.6, 7.7, 8.5], "RPBE": [0.13, 0.79, 6.0, 7.2, 8.1], "bonds_at_the_saddle": "C–H 1.52 Å", "log10_prefactor": 14.1}, {"step": "cyclo[CCCH2CHCHCCH2CH]* → cyclo[CCCH2CHCHCCHCH]* + H*", "rev-vdW-DF2": [-0.29, 0.53, 9.0, 9.7, 10.3], "r²SCAN+rVV10": [-0.36, 0.49, 9.4, 10.1, 10.6], "optB88-vdW": [-0.18, 0.66, 7.6, 8.6, 9.3], "RPBE": [-0.19, 0.64, 7.9, 8.8, 9.5], "bonds_at_the_saddle": "C–H 1.49 Å", "log10_prefactor": 14.4}, {"step": "cyclo[CCCH2CHCHCCHCH]* → cyclo[CCCHCHCCHCHCH]* + H*", "rev-vdW-DF2": [-0.32, 0.69, 7.0, 8.1, 8.8], "r²SCAN+rVV10": [-0.42, 0.64, 7.4, 8.4, 9.2], "optB88-vdW": [-0.28, 0.76, 6.1, 7.4, 8.3], "RPBE": [-0.28, 0.75, 6.2, 7.5, 8.3], "bonds_at_the_saddle": "C–H 1.48 Å", "log10_prefactor": 14.1}, {"step": "cyclo[CCCHCHCCHCHCH]* → CCHCHCHCCHCHC*", "rev-vdW-DF2": [-0.56, 0.98, 3.1, 4.8, 6.1], "r²SCAN+rVV10": [-0.74, 0.96, 3.2, 4.9, 6.2], "optB88-vdW": [-0.52, 1.02, 2.5, 4.4, 5.7], "RPBE": [-0.53, 1.0, 2.8, 4.6, 5.9], "bonds_at_the_saddle": "C–C 1.95 Å", "log10_prefactor": 13.4}, {"step": "CCHCHCHCCHCHC* → CHCHCHC* + CCHCHC*", "rev-vdW-DF2": [0.26, 1.37, -0.4, 2.1, 3.9], "r²SCAN+rVV10": [0.2, 1.45, -1.3, 1.3, 3.2], "optB88-vdW": [0.35, 1.34, -0.1, 2.3, 4.1], "RPBE": [0.24, 1.23, 1.1, 3.3, 4.9], "bonds_at_the_saddle": "C–C 1.98 Å", "log10_prefactor": 14.1}, {"step": "cyclo[CCHCHCHCH]* → CHCHCHCHC*", "rev-vdW-DF2": [-0.57, 0.85, 4.3, 5.8, 6.9], "r²SCAN+rVV10": [-0.67, 0.87, 4.1, 5.6, 6.7], "optB88-vdW": [-0.51, 0.9, 3.8, 5.4, 6.5], "RPBE": [-0.5, 0.89, 3.9, 5.4, 6.6], "bonds_at_the_saddle": "C–C 1.98 Å", "log10_prefactor": 13.3}, {"step": "CHCHCHCHC* → CCHCHCHC* + H*", "rev-vdW-DF2": [-0.23, 0.39, 10.6, 11.1, 11.6], "r²SCAN+rVV10": [-0.3, 0.35, 11.0, 11.5, 11.9], "optB88-vdW": [-0.21, 0.42, 10.2, 10.8, 11.3], "RPBE": [-0.27, 0.37, 10.8, 11.3, 11.7], "bonds_at_the_saddle": "C–H 1.50 Å", "log10_prefactor": 14.5}, {"step": "CHCHCHC* → CCHCHC* + H*", "rev-vdW-DF2": [-0.25, 0.33, 10.8, 11.2, 11.5], "r²SCAN+rVV10": [-0.31, 0.3, 11.0, 11.4, 11.7], "optB88-vdW": [-0.21, 0.38, 10.2, 10.7, 11.1], "RPBE": [-0.23, 0.36, 10.4, 10.9, 11.3], "bonds_at_the_saddle": "C–H 1.57 Å", "log10_prefactor": 14.1}, {"step": "2 H* → H2*, with no saddle by assumption", "times": "5", "note": "Many starts of H2* fell apart as they relaxed on the learned potential PET-MAD, so the simulation lets it split and rejoin with no saddle, beside any path that has one. DFT didn't test that.", "reaction_energy_eV": {"rev-vdW-DF2": 0.57, "r²SCAN+rVV10": 0.62, "optB88-vdW": 0.53, "RPBE": 0.53}}, {"step": "H2* → H2(g)", "times": "5", "rev-vdW-DF2": [9.4, 10.2, 10.7], "r²SCAN+rVV10": [0.65, 0.65, 7.4, 8.6, 9.3], "optB88-vdW": [0.39, 0.39, 10.3, 10.9, 11.3], "RPBE": [0.22, 0.22, 12.0, 12.3, 12.6], "log10_prefactor": 14.3}, {"step": "Rh* → Rh(s)", "reaction_energy_eV": {"rev-vdW-DF2": -1.55, "r²SCAN+rVV10": -1.62, "optB88-vdW": -1.47, "RPBE": -1.36}}]}, {"dose": "H2", "sum": "CCHCHCHC* + 2 CCHCHC* + 45/2 H2(g) → 13 CH4(g)", "steps": [{"step": "H2(g) → H2*", "times": "45/2", "rev-vdW-DF2": [0.0, 5.8, 5.7, 5.7], "r²SCAN+rVV10": [-0.65, 0.0, 5.8, 5.7, 5.7], "optB88-vdW": [-0.39, 0.0, 5.8, 5.7, 5.7], "RPBE": [-0.22, 0.0, 5.8, 5.7, 5.7]}, {"step": "H2* → 2 H*", "times": "45/2", "rev-vdW-DF2": [-0.57, 0.02, 13.0, 13.1, 13.1], "r²SCAN+rVV10": [-0.62, 0.01, 13.0, 13.1, 13.1], "optB88-vdW": [-0.53, 0.04, 13.0, 13.1, 13.1], "RPBE": [-0.53, 0.03, 13.0, 13.1, 13.1], "bonds_at_the_saddle": "H–H 1.17 Å", "log10_prefactor": 13.3}, {"step": "CCHCHCHC* + H* → CHCHCHCHC*", "rev-vdW-DF2": [0.23, 0.62, 6.4, 7.6, 8.4], "r²SCAN+rVV10": [0.3, 0.65, 6.1, 7.3, 8.2], "optB88-vdW": [0.21, 0.63, 6.3, 7.5, 8.3], "RPBE": [0.27, 0.64, 6.2, 7.4, 8.3], "bonds_at_the_saddle": "C–H 1.50 Å", "log10_prefactor": 13.0}, {"step": "CHCHCHCHC* → CHCHCHC* + CH*", "rev-vdW-DF2": [0.06, 1.15, 1.6, 3.7, 5.1], "r²SCAN+rVV10": [-0.03, 1.19, 1.2, 3.3, 4.8], "optB88-vdW": [0.15, 1.14, 1.7, 3.7, 5.2], "RPBE": [0.12, 1.09, 2.3, 4.2, 5.6], "bonds_at_the_saddle": "C–C 1.96 Å", "log10_prefactor": 13.8}, {"step": "CCHCHC* + H* → CHCHCHC*", "times": "2", "rev-vdW-DF2": [0.25, 0.58, 7.1, 8.2, 9.0], "r²SCAN+rVV10": [0.31, 0.62, 6.7, 7.8, 8.7], "optB88-vdW": [0.21, 0.58, 7.0, 8.1, 8.9], "RPBE": [0.23, 0.59, 7.0, 8.1, 8.9], "bonds_at_the_saddle": "C–H 1.57 Å", "log10_prefactor": 13.3}, {"step": "CHCHCHC* → CHCHC* + CH*", "times": "3", "rev-vdW-DF2": [0.0, 0.92, 3.6, 5.3, 6.4], "r²SCAN+rVV10": [-0.09, 0.96, 3.2, 4.9, 6.1], "optB88-vdW": [0.0, 0.94, 3.4, 5.1, 6.3], "RPBE": [-0.01, 0.94, 3.5, 5.1, 6.3], "bonds_at_the_saddle": "C–C 1.94 Å", "log10_prefactor": 13.4}, {"step": "CHCHC* → CHC* + CH*", "times": "3", "rev-vdW-DF2": [-0.07, 1.14, 2.0, 4.1, 5.5], "r²SCAN+rVV10": [-0.16, 1.19, 1.5, 3.6, 5.1], "optB88-vdW": [0.0, 1.17, 1.7, 3.8, 5.2], "RPBE": [-0.01, 1.18, 1.6, 3.7, 5.2], "bonds_at_the_saddle": "C–C 2.00 Å", "log10_prefactor": 14.1}, {"step": "CHC* + H* → C2H2*", "times": "3", "rev-vdW-DF2": [-0.27, 0.7, 6.0, 7.3, 8.3], "r²SCAN+rVV10": [-0.17, 0.75, 5.4, 6.8, 7.8], "optB88-vdW": [-0.4, 0.7, 6.0, 7.3, 8.3], "RPBE": [-0.39, 0.7, 6.0, 7.3, 8.2], "bonds_at_the_saddle": "C–H 1.61 Å", "log10_prefactor": 13.5}, {"step": "C2H2* → 2 CH*", "times": "3", "rev-vdW-DF2": [-0.46, 0.68, 6.0, 7.1, 8.0], "r²SCAN+rVV10": [-0.57, 0.65, 6.3, 7.4, 8.2], "optB88-vdW": [-0.4, 0.73, 5.4, 6.7, 7.6], "RPBE": [-0.4, 0.72, 5.5, 6.8, 7.7], "bonds_at_the_saddle": "C–C 2.31 Å", "log10_prefactor": 13.1}, {"step": "CH* + H* → CH2*", "times": "13", "rev-vdW-DF2": [0.59, 0.64, 6.3, 7.5, 8.4], "r²SCAN+rVV10": [0.65, 0.69, 5.7, 7.1, 8.0], "optB88-vdW": [0.56, 0.64, 6.3, 7.6, 8.4], "RPBE": [0.55, 0.62, 6.6, 7.8, 8.6], "bonds_at_the_saddle": "C–H 1.44 Å", "log10_prefactor": 13.2}, {"step": "CH2* + H* → CH3*", "times": "13", "rev-vdW-DF2": [0.18, 0.59, 6.7, 7.9, 8.7], "r²SCAN+rVV10": [0.23, 0.64, 6.1, 7.4, 8.3], "optB88-vdW": [0.12, 0.58, 6.8, 7.9, 8.8], "RPBE": [0.14, 0.58, 6.8, 7.9, 8.8], "bonds_at_the_saddle": "C–H 1.58 Å", "log10_prefactor": 13.1}, {"step": "CH3* + H* → CH4*", "times": "13", "rev-vdW-DF2": [0.05, 0.67, 6.7, 8.0, 9.0], "r²SCAN+rVV10": [0.22, 0.79, 5.3, 6.9, 8.1], "optB88-vdW": [-0.15, 0.57, 7.7, 8.9, 9.8], "RPBE": [0.44, 9.0, 10.0, 10.7], "bonds_at_the_saddle": "C–H 1.55 Å", "log10_prefactor": 13.9}, {"step": "CH4* → CH4(g)", "times": "13", "rev-vdW-DF2": [0.14, 0.14, 11.2, 11.3, 11.3], "r²SCAN+rVV10": [0.21, 0.21, 10.6, 10.8, 10.9], "optB88-vdW": [0.19, 0.19, 10.8, 10.9, 11.0], "RPBE": [-0.11, 0.0, 13.0, 13.1, 13.1], "log10_prefactor": 12.6}]}]}, "competing_reactions": {"fastest_steps_of_each_reactant_and_ligand": {"Rh(cod)(Cp)*": [{"step": "Rh(cod)(Cp)* → Rh(cyclo[CCHCHCHCH])(cod)* + H*", "values": "as above"}, {"step": "Rh(cod)(Cp)* → Rh(cod)* + (Cp)*", "note": "Its top isn't a converged saddle, but is held where a learned potential's was.", "rev-vdW-DF2": [-2.05, 7.8, 8.6, 9.2], "r²SCAN+rVV10": [-2.19, 0.5, 7.6, 8.4, 9.0], "optB88-vdW": [-2.1, 0.4, 8.7, 9.3, 9.8], "RPBE": [-1.43, 0.6, 6.5, 7.5, 8.2], "log10_prefactor": 12.8}, {"step": "Rh(cod)(Cp)* → Rh(cyclo[CH2CH2CHCHCH2CHCHCH])(Cp)* + H*", "rev-vdW-DF2": [-1.56, 0.83, 5.7, 7.0, 8.0], "r²SCAN+rVV10": [-1.82, 0.88, 5.2, 6.6, 7.6], "optB88-vdW": [-1.47, 0.77, 6.3, 7.5, 8.4], "RPBE": [-0.27, 0.9, 5.0, 6.4, 7.5], "bonds_at_the_saddle": "C–H 1.56 Å", "log10_prefactor": 14.3}, {"step": "Rh(cod)(Cp)* → Rh(cod)Cp(g)", "rev-vdW-DF2": [1.54, 1.54, 1.6, 4.4, 6.3], "r²SCAN+rVV10": [1.93, 1.93, -2.5, 1.0, 3.5], "optB88-vdW": [1.51, 1.51, 2.0, 4.8, 6.6], "RPBE": [-0.18, 0.0, 13.0, 13.1, 13.1], "log10_prefactor": 18.0}], "H2*": [{"step": "H2* → 2 H*", "values": "as above"}, {"step": "H2* → H2(g)", "values": "as above"}], "cod*": [{"step": "cod* → cyclo[CH2CH2CHCHCH2CHCHCH]* + H*", "rev-vdW-DF2": [-0.63, 0.23, 11.5, 11.7, 11.9], "r²SCAN+rVV10": [-0.7, 0.22, 11.5, 11.7, 11.9], "optB88-vdW": [-0.54, 0.31, 10.6, 11.0, 11.3], "RPBE": [-0.46, 0.35, 10.1, 10.6, 11.0], "bonds_at_the_saddle": "C–H 1.33 Å", "log10_prefactor": 13.7}, {"step": "cod* → cod(g)", "rev-vdW-DF2": [2.06, 2.06, -3.5, 0.4, 3.1], "r²SCAN+rVV10": [2.57, 2.57, -9.0, -4.1, -0.8], "optB88-vdW": [1.95, 1.95, -2.3, 1.3, 3.9], "RPBE": [-0.06, 0.0, 13.0, 13.1, 13.1], "log10_prefactor": 18.5}], "(Cp)*": [{"step": "(Cp)* → cyclo[CCHCHCHCH]* + H*", "rev-vdW-DF2": [0.69, 1.13, 2.8, 4.7, 6.0], "r²SCAN+rVV10": [0.66, 1.16, 2.6, 4.5, 5.9], "optB88-vdW": [0.74, 1.19, 2.3, 4.2, 5.6], "RPBE": [0.74, 1.19, 2.3, 4.2, 5.6], "bonds_at_the_saddle": "C–H 1.71 Å", "log10_prefactor": 14.7}, {"step": "(Cp)* → CHCHCHCHCH*", "rev-vdW-DF2": [0.36, 1.14, 1.6, 3.6, 5.0], "r²SCAN+rVV10": [0.31, 1.17, 1.3, 3.3, 4.8], "optB88-vdW": [0.44, 1.2, 0.9, 3.0, 4.5], "RPBE": [1.23, 0.6, 2.8, 4.3], "bonds_at_the_saddle": "C–C 1.99 Å", "log10_prefactor": 13.6}]}, "the_precursor_alone": {"about": "One dose and purge of the precursor on the clean face at 400 °C, in rev-vdW-DF2's simulation.", "gases_given_off_less_taken_up_per_nm2": {"H2(g)": 7.0, "Rh(cod)Cp(g)": -1.3}, "left_on_each_nm2": {"CCHCHC*": 4.2, "C*": 0.19}, "one_of_its_routes": "Rh(cod)Cp(g) → Rh(s) + 13/4 CCHCHC* + 21/4 H2(g)", "steps": [{"step": "Rh(cod)Cp(g) → Rh(cod)(Cp)*", "values": "as above"}, {"step": "Rh(cod)(Cp)* → Rh(cyclo[CCHCHCHCH])(cod)* + H*", "values": "as above"}, {"step": "Rh(cyclo[CCHCHCHCH])(cod)* → Rh(cod)* + cyclo[CCHCHCHCH]*", "values": "as above"}, {"step": "Rh(cod)* → Rh(cyclo[CH2CH2CHCHCH2CHCHCH])* + H*", "values": "as above"}, {"step": "Rh(cyclo[CH2CH2CHCHCH2CHCHCH])* → Rh* + cyclo[CH2CH2CHCHCH2CHCHCH]*", "values": "as above"}, {"step": "cyclo[CH2CH2CHCHCH2CHCHCH]* → cyclo[CH2CHCHCHCH2CHCHCH]* + H*", "values": "as above"}, {"step": "cyclo[CH2CHCHCHCH2CHCHCH]* → cyclo[CCHCH2CHCHCHCH2CH]* + H*", "values": "as above"}, {"step": "cyclo[CCHCH2CHCHCHCH2CH]* → cyclo[CCCH2CHCHCHCH2CH]* + H*", "values": "as above"}, {"step": "cyclo[CCCH2CHCHCHCH2CH]* → cyclo[CCCH2CHCHCCH2CH]* + H*", "values": "as above"}, {"step": "cyclo[CCCH2CHCHCCH2CH]* → cyclo[CCCH2CHCHCCHCH]* + H*", "values": "as above"}, {"step": "cyclo[CCCH2CHCHCCHCH]* → cyclo[CCCHCHCCHCHCH]* + H*", "values": "as above"}, {"step": "cyclo[CCCHCHCCHCHCH]* → CCHCHCHCCHCHC*", "values": "as above"}, {"step": "cyclo[CCHCHCHCH]* → CHCHCHCHC*", "values": "as above"}, {"step": "CHCHCHCHC* → CCHCHCHC* + H*", "values": "as above"}, {"step": "CCHCHCHC* → CHCHCHC* + C*", "times": "3/4", "rev-vdW-DF2": [0.58, 1.68, -4.7, -1.6, 0.5], "r²SCAN+rVV10": [0.44, 1.68, -4.7, -1.7, 0.5], "optB88-vdW": [0.71, 1.69, -4.8, -1.8, 0.4], "RPBE": [0.76, 1.72, -5.2, -2.0, 0.2], "bonds_at_the_saddle": "C–C 2.31 Å", "log10_prefactor": 13.1}, {"step": "Rh* → Rh(s)", "values": "as above"}, {"step": "CCHCHCHCCHCHC* → CHCHCHC* + CCHCHC*", "times": "5/4", "values": "as above"}, {"step": "CHCHCHC* → CCHCHC* + H*", "times": "2", "values": "as above"}, {"step": "C* + H* → CH*", "times": "1/2", "rev-vdW-DF2": [-0.28, 0.74, 5.5, 6.9, 7.8], "r²SCAN+rVV10": [-0.17, 0.82, 4.7, 6.2, 7.3], "optB88-vdW": [-0.35, 0.74, 5.5, 6.9, 7.9], "RPBE": [-0.37, 0.73, 5.6, 7.0, 8.0], "bonds_at_the_saddle": "C–H 1.61 Å", "log10_prefactor": 13.4}, {"step": "CH* + C* → CHC*", "times": "1/4", "rev-vdW-DF2": [0.45, 1.33, -1.1, 1.3, 3.1], "r²SCAN+rVV10": [0.57, 1.42, -2.1, 0.5, 2.4], "optB88-vdW": [0.45, 1.31, -1.0, 1.5, 3.2], "RPBE": [0.42, 1.3, -0.8, 1.6, 3.3], "bonds_at_the_saddle": "C–C 2.29 Å", "log10_prefactor": 13.0}, {"step": "CHC* + CH* → CHCHC*", "times": "1/4", "rev-vdW-DF2": [0.07, 1.21, 0.1, 2.3, 3.9], "r²SCAN+rVV10": [0.16, 1.35, -1.4, 1.2, 2.9], "optB88-vdW": [0.0, 1.17, 0.5, 2.7, 4.2], "RPBE": [0.01, 1.19, 0.3, 2.5, 4.1], "bonds_at_the_saddle": "C–C 2.00 Å", "log10_prefactor": 13.0}, {"step": "CCHCHCHC* + CHCHC* → CCHCHCHCCHCHC*", "times": "1/4", "rev-vdW-DF2": [-0.22, 1.1, 1.2, 3.2, 4.7], "r²SCAN+rVV10": [-0.16, 1.21, -0.1, 2.2, 3.8], "optB88-vdW": [-0.2, 1.08, 1.4, 3.4, 4.8], "RPBE": [-0.06, 1.16, 0.5, 2.7, 4.2], "bonds_at_the_saddle": "C–C 2.01 Å", "log10_prefactor": 12.9}, {"step": "2 H* → H2*, with no saddle by assumption", "times": "21/4", "values": "as above"}, {"step": "H2* → H2(g)", "times": "21/4", "values": "as above"}]}, "by_thermodynamics": {"about": "Each reactant's most favourable overall reaction by itself or with the film, whatever its rate, among the calculated solids and this network's gases, by rev-vdW-DF2's free energy at 300 °C.", "Rh(cod)Cp": {"reaction": "Rh(cod)Cp(g) → Rh(s) + 35/4 C(s) + 17/4 CH4(g)", "electronic energy, and free energy at 200, 300 and 400 °C with each gas at 1 bar, in eV": {"rev-vdW-DF2": [-5.31, -7.59, -8.02, -8.43], "r²SCAN+rVV10": [-5.47, -7.75, -8.17, -8.58], "optB88-vdW": [-5.5, -7.78, -8.2, -8.61], "RPBE": [-4.63, -6.91, -7.34, -7.74]}, "agreement": "The functionals agree on the sign at 300 °C, where they differ by up to 0.86 eV, or 11% of its mean size."}, "H2": "none"}, "decomposition_in_the_gas": {"method": "Single points in Gaussian bases in our DFT code, on PBE0-D3(BJ) structures, for the single steps that a search with the learned potential OrbMol-v2 found likeliest. Saddles have transition-state theory's rates, and bonds that break without one a ceiling, from rejoining at every collision. The rates are for 10 Pa of the vapour in 100 Pa of N2, and are forward ones alone, so less is lost where the products rejoin. Surfaces, chains and routes of several steps aren't counted, and can be far faster. Against 5 measured rates of silanes' and aluminium alkyls' eliminations at high pressure, the rates were off by a mean factor of 18.1 in ωB97M-V, 19.8 in PBE0-D3(BJ) and 86.0 in r²SCAN-D4. As free-energy barriers, in ωB97M-V, 8 differences between them of over 0.2 eV (0.68 on average) were 29% off, and 100% had the right sign. So ωB97M-V missed our pass mark (tenfold, with differences under 50% off and 85% right in sign). No transition metal's rate was checked, nor the slowing at low pressure. These rates aren't in the simulation.", "Rh(cod)Cp": {"fastest_at_400_°C": "Rh(cod)Cp → RhCp + cod", "doubts": ["A cyclic diene can pass its hydrogens to the metal and on to another ligand, or lose them as H2, in several steps, which the total lacks.", "Some of these results are doubtful; see the notes after them."], "log10 of a ceiling on the calculated channels' forward rate per second at 200, 300 and 400 °C": {"ωB97M-V": [-16.3, -9.9, -5.5], "PBE0-D3(BJ)": [-18.6, -11.9, -7.1], "r²SCAN-D4": [-21.1, -14.0, -8.9], "ωB97M(2)": [-23.5, -15.9, -10.6], "CCSD(T)": [-22.4, -15.0, -9.7]}, "notes_on_the_results": {"doubts": ["The fastest channel, Rh(cod)Cp → RhCp + cod, needs a change of spin, so its real rate may be lower by many powers of ten.", "ωB97M-V's energy of Rh(cod)Cp → RhCp + cod is 55 kJ/mol below CCSD(T)'s 396 (both electronic), so the main value is unsure."]}}, "H2": {"fastest_at_400_°C": "H2 → 2 H", "log10 of a ceiling on the calculated channels' forward rate per second at 200, 300 and 400 °C": {"ωB97M-V": [-39.8, -31.6, -25.8], "PBE0-D3(BJ)": [-38.0, -30.1, -24.5], "r²SCAN-D4": [-39.4, -31.3, -25.6], "ωB97M(2)": [-39.8, -31.6, -25.8], "CCSD(T)": [-40.2, -31.9, -26.1]}}}}, "simulated_growth": {"about": "Simulated every 25 °C. Growth is the metal's atoms a nm² in the last cycle, and counts from 0.15. It's unlimited, as in chemical vapour deposition, if it's over 30 or if a dose of the precursor by itself still deposits over a quarter as much after 200 to 1,900 s of it, on the shared steps, which lack any traps or routes that this cycle's add. That deposit may then still be changing, by tenfold or more. What one reactant deposits otherwise is named at about that share, and etching is a net loss of the metal. Such rates assume an endless supply of gas. Self-limited growth needn't be saturated, since the cycle may clear the residues that stop a reactant by itself. A window is where growth is self-limited, the metal's share of the deposit is within 9 at.% of the film's, the precursor doesn't go on depositing with its residues, and no foreign solid is named. One is named only if it's favoured at the end of every dose (in unlimited growth, of the precursor's), among the elements and the incomplete set of compounds, nearly all binary, that were calculated. The face also has to hold over one atom a nm² of each of its foreign elements, even if only in whole ligands, so a solid may be favoured within a window too. Of several, the one that gains most for each of its atoms is named, though another may be more stable. Where the cycles swing, and no solid passes that test in all of them, one that passes it in over half of them is named. Wherever growth passed those tests as self-limited, up to five cycles were also run with the precursor's dose 100 times as long, and likewise with that of any co-reactant with Al or Zn. The precursor's part of a deposit is its metal, and that co-reactant's is all the rest. Unless that part was then under 4.5 atoms a nm², or under 7.5 times the usual growth, whole runs followed with the dose 10 and 100 times as long, and one that swings gives its mean. A rise from one length to the next is steep if each usual dose's length adds over 0.15 atoms a nm², and over a quarter of the usual growth. Growth doesn't count as self-limited where that part passes 45 atoms a nm² (80 for the precursor on a metal, with a co-reactant of Si or B, or with one of Al or Zn where the precursor alone deposits under 0.15) with or after a steep rise, even if it then levels off. Where the hundredfold dose gave under 45, but over 13.5 and over 22.5 times the usual growth, a dose 1,000 times as long was run too, which counts only if its own rise is steep. All those runs start from the clean face, which a longer dose can poison sooner, so a rise can be missed. The amounts are given up to 400 °C, and not for the further runs. All four functionals put every checked deposition from a halide, a carbonyl or RuO4 too far uphill, by about half of its enthalpy's mean size, so a lack of growth, or etching, may be false even where they agree.", "doubt": "The precursor's carbon has no sink in the model's main runs, so any that stays shuts the face, and limits the growth by assumption. A lack of deposition by the precursor alone, or a window's upper end, is therefore no sign that it's stable. In the other limit, if its carbon can also become graphite with no barrier, which may be too easy, the precursor alone first goes on depositing at 375 °C in rev-vdW-DF2. Only bare C atoms and chains become graphite, so any other fragments can jam the face, and delay that by over 100 K. At 175 to 225 °C in r²SCAN+rVV10 the cycles don't settle, but swing, and their mean is given. Such swings need the model's uniform layer, and may not be real.", "rev-vdW-DF2": {"outcomes": {"50 to 100 °C": "no growth of Rh", "125 to 200 °C": "no growth of Rh, with solid C favoured", "225 to 275 °C": "self-limited growth, with solid C favoured", "300 to 650 °C": "self-limited growth"}, "°C": [100, 150, 200, 250, 300, 350, 400], "Rh in a cycle": [0, 0, 0.088, 0.61, 1.3, 1.4, 1.3], "Rh from the precursor alone, with no sink for its carbon": [0, 0, 0, 0, 0, 0, 0], "Rh from the precursor alone, if its residues can form solids, and its carbon graphite, with no barrier": [0, 0, 0, 0, 0, 0, 1.6], "where_the_layer_swings_from_cycle_to_cycle_so_that_the_last_ones'_mean_is_given": "175 °C", "C left in broken ligands by its first dose": [8.2, 8.2, 9.7, 18, 18, 18, 17], "at_200_°C_where_the_cycles_give_no_growth": {"left_on_each_nm2": {"CCHCHC*": 4.0, "C*": 0.14, "CCHCHCHC*": 0.11}}}, "r²SCAN+rVV10": {"outcomes": {"50 to 150 °C": "no growth of Rh", "175 °C": "no growth of Rh, with solid C favoured", "200 °C": "self-limited growth, with solid C favoured", "225 to 650 °C": "self-limited growth"}, "°C": [100, 150, 200, 250, 300, 350, 400], "Rh in a cycle": [0, 0.0081, 0.18, 1.2, 1.4, 1.4, 1.4], "Rh from the precursor alone, with no sink for its carbon": [0, 0, 0, 0, 0, 0, 0], "Rh from the precursor alone, if its residues can form solids, and its carbon graphite, with no barrier": [0, 0, 0, 0, 0, 0, 0.73], "where_the_layer_swings_from_cycle_to_cycle_so_that_the_last_ones'_mean_is_given": "175 to 225 °C", "C left in broken ligands by its first dose": [8.3, 8.7, 10, 18, 18, 18, 18], "at_175_°C_where_the_cycles_give_no_growth": {"left_on_each_nm2": {"CCHCHC*": 3.2, "CHCHC*": 0.67, "CCHCHCHCCHCHC*": 0.34, "H*": 0.25}}}, "optB88-vdW": {"outcomes": {"50 to 125 °C": "no growth of Rh", "150 to 200 °C": "no growth of Rh, with solid C favoured", "225 to 300 °C": "self-limited growth, with solid C favoured", "325 to 650 °C": "self-limited growth"}, "°C": [100, 150, 200, 250, 300, 350, 400], "Rh in a cycle": [0, 0, 0.12, 0.65, 1.2, 1.4, 1.4], "Rh from the precursor alone, with no sink for its carbon": [0, 0, 0.023, 0, 0, 0, 0], "Rh from the precursor alone, if its residues can form solids, and its carbon graphite, with no barrier": [0, 0, 0.023, 0, 0, 0.0087, 0.7], "C left in broken ligands by its first dose": [8.4, 8.6, 9.2, 18, 18, 18, 18], "at_200_°C_where_the_cycles_give_no_growth": {"left_on_each_nm2": {"CCHCHC*": 3.2, "CCHCHCHC*": 0.58, "C*": 0.073}, "most_limiting_step": "CHCHCHC* → CHCHC* + CH*, in the dose and purge of H2. Its barrier on the bare face is 0.94 eV. Made ten times faster both ways, it raises the growth a few cycles later from 0.12 to 0.22, the most of 28 tried that pile up no residue. Over the last 20 of 200 more cycles the mean growth is 0.22 with that haste, and 0.12 without."}}, "RPBE": {"outcomes": {"50 to 650 °C": "no growth of Rh"}, "°C": [100, 150, 200, 250, 300, 350, 400], "Rh in a cycle": [0, 0, 0, 0, 0, 0, 0], "Rh from the precursor alone, with no sink for its carbon": [0, 0, 0, 0, 0, 0, 0], "Rh from the precursor alone, if its residues can form solids, and its carbon graphite, with no barrier": [0, 0, 0, 0, 0, 0, 0], "C left in broken ligands by its first dose": [0, 0, 0, 0, 0, 0, 0], "at_400_°C_where_the_cycles_give_no_growth": {"left_on_each_nm2": {}, "most_limiting_step": "Rh(cod)(Cp)* → Rh(cyclo[CCHCHCHCH])(cod)* + H*, in the dose and purge of Rh(cod)Cp. Its barrier on the bare face is 0.65 eV. Made ten times faster both ways, it raises the growth a few cycles later from 6.8e-06 to 4.7e-05, the most of 30 tried that pile up no residue. Over the last 20 of 200 more cycles the mean growth is 5.7e-05 with that haste, and 6.8e-06 without."}}, "rev-vdW-DF2, if every adsorbate crowds every other": {"50 to 75 °C": "no growth of Rh", "100 to 250 °C": "no growth of Rh, with solid C favoured", "275 to 325 °C": "self-limited growth, with solid C favoured", "350 to 650 °C": "self-limited growth"}}, "one_simulated_cycle": {"about": "Cycle 4 of rev-vdW-DF2's simulation at 350 °C, on each nm². Only the largest amounts are given.", "doses": [{"dose": "Rh(cod)Cp", "gases_given_off_less_taken_up": {"H2(g)": 6.8, "Rh(cod)Cp(g)": -1.4}, "left_after_its_purge": {"CCHCHC*": 2.8, "CCHCHCHC*": 1.3}}, {"dose": "H2", "gases_given_off_less_taken_up": {"H2(g)": -30, "CH4(g)": 17, "C2H4(g)": 0.38, "CpH(g)": 0.053}, "left_after_its_purge": {"C*": 0.055}}]}, "simulated_window_up_to_400_°C": {"rev-vdW-DF2": "300 to 400 °C", "r²SCAN+rVV10": "225 to 400 °C", "optB88-vdW": "325 to 400 °C", "RPBE": "none", "agreement": "The functionals disagree on whether there is one.", "rev-vdW-DF2, if every adsorbate crowds every other": "350 to 400 °C", "what the precursor's own deposition leaves of each window if its carbon can also become graphite with no barrier": {"rev-vdW-DF2": "300 to 350 °C", "r²SCAN+rVV10": "225 to 375 °C", "optB88-vdW": "325 to 375 °C"}, "caveat": "Within rev-vdW-DF2's window, a long dose of the precursor by itself favours solid C. It might go on decomposing on that solid, which the model can't show, so a real window may end far lower.", "solids_within_a_cycle": "At 350 °C rev-vdW-DF2 favours solid C after Rh(cod)Cp, by 1.00 eV an atom. The model keeps such atoms on top, for another dose to remove, so a real film may be less pure, or that solid.", "self-limited growth, without the window's other conditions": {"rev-vdW-DF2": "225 to 400 °C", "r²SCAN+rVV10": "200 to 400 °C", "optB88-vdW": "225 to 400 °C", "RPBE": "none"}}}